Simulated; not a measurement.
{"formula": "Eu3WO6(BO3)", "space_group": "P6_3", "property": "relaxed structure and formation energy", "method": {"name": "r²SCAN", "program": "our DFT code", "known_error": "On oxides and halides in our tests, it missed measured formation enthalpies by 0.07 eV per atom and volumes by 1% on average. Its competing phases and elements may have used one too. Put on one zero, their energies agreed within 0.13 meV per atom in nine of ten, but about one magnetic run in fifty ended in another state."}, "notes": ["The values with spin–orbit coupling rest on a further run, with no atom moved and the spins started along c. All the others leave it out. In our tests on six compounds, our DFT code and VASP differed by 0.01 eV per atom on average in the coupling's effect on the formation energy.", "The hull is built from a list of measured and predicted phases of these elements, in the same method. Most of those were relaxed by a learned potential and then loosely by DFT, which in a few left the potential's cell as it was.", "In our tests the cohesive energies of 22 transition metals missed by 0.4 eV per atom on average, and a compound carries its elements' errors in proportion.", "A label such as O1 counts that element's sites, in the structure's order.", "Our list of phases has no other structure of this formula, so none was compared.", "r²SCAN puts Eu's filled 4f levels too high, which narrows the gap of a compound of divalent Eu or closes it, and its volume can be 5% too small. It also binds trivalent Eu too weakly, by about 0.6 eV for each Eu atom beyond its usual error, in our test against measurement.", "Beside the open 4f shell of trivalent Ce, Eu or Yb, the gap in r²SCAN usually opens at the 4f levels, and was 4 to 8 times too narrow in our tests on five oxides.", "r²SCAN can choose the wrong magnetic order, or give one to a crystal that really has none."], "caution": "Some of these results are doubtful; see the notes after them.", "structure": {"cell": {"a": 8.576, "c": 5.391}, "sites": [["Eu", "6c", 0.087, 0.365, 0], ["W", "2b", "1/3", "2/3", 0.5245], ["B", "2a", 0, 0, 0.1513], ["O", "6c", 0.0494, 0.1793, 0.6441], ["O", "6c", 0.1431, 0.6293, 0.7533], ["O", "6c", 0.176, 0.693, 0.3026]], "relaxed_in": "r²SCAN", "before_relaxation": {"source": "a calculated one from the Materials Project", "space_group": "P6_3", "cell": {"a": 8.823, "c": 5.537}, "sites": [["Eu", "6c", 0.0757, 0.3563, 0], ["W", "2b", "1/3", "2/3", 0.5404], ["B", "2a", 0, 0, 0.1697], ["O", "6c", 0.0559, 0.1765, 0.663], ["O", "6c", 0.1351, 0.6119, 0.7595], ["O", "6c", 0.205, 0.7383, 0.3326]]}}, "values": {"formation_energy_eV_per_atom": -2.945, "energy_above_hull_meV_per_atom": 14, "cohesive_energy_eV_per_atom": 6.25, "band_gap_eV": 0.44, "gap_is_direct": true, "least_direct_gap_eV": 0.44, "density_g_per_cm3": 7.68, "volume_Å3_per_atom": 12.26, "magnetic_order": "ferromagnetic", "kind_of_order_is_decided_in_this_method": false, "net_moment_μB_per_formula_unit": 18.0, "formation_energy_with_spin_orbit_eV_per_atom": -2.956, "band_gap_with_spin_orbit_eV": 0.42, "dimensions_of_bonding": 3, "is_polar": true, "nearest_neighbours_Å": {"B–O": 1.38, "W–O": 1.9, "Eu–O": 2.31}, "neighbours": {"Eu": "8 O at 2.31 to 2.62 Å [1 more O at 3.00 Å]", "W": "6 O (3 at 1.90 and 3 at 1.94 Å) [distorted WO₆ trigonal prism]", "B": "3 O at 1.38 Å", "O1": "1 B at 1.38 Å and 3 Eu (1 at 2.41, 1 at 2.52 and 1 at 2.62 Å)", "O2": "1 W at 1.94 Å and 3 Eu (1 at 2.42, 1 at 2.46 and 1 at 2.49 Å)", "O3": "1 W at 1.90 Å and 2 Eu at 2.31 Å"}, "shortest_distances_of_other_pairs_Å": {"Eu–W": 3.48, "Eu–Eu": 3.91}, "lowest_mixture_of_other_formulas": [{"formula": "Eu2WO6", "space_group": "P2/c", "share_of_atoms": 0.643, "formation_energy_eV_per_atom": -2.924, "structure_is_by_analogy": true}, {"formula": "EuBO3", "space_group": "Cmcm", "share_of_atoms": 0.357, "formation_energy_eV_per_atom": -3.023, "structure_is_by_analogy": true}], "energy_above_that_mixture_meV_per_atom": 14}, "measured": ["Measured on Eu3BWO9 (P3): volume 12.32 Å³/atom (diffraction)."], "notes_on_the_results": {"notes": ["DFT reaches this structure both by itself and after a learned potential has taken the relaxation's first steps. No distortion of lower symmetry was looked for, except any that an order of spins or orbitals brings, so the crystal may be unstable against one.", "The lowest orders that were compared lie within 1 meV per magnetic atom of each other, so in this method the crystal would order only below about 10 K, if at all, unless other pairs of spins couple more strongly.", "Through its 8 O, Eu shares edges with 4 Eu, 2 W and 1 B, and corners with 6 Eu, 1 W and 1 B. Through its 6 O, W shares edges with 6 Eu, and corners with 3 Eu. Through its 3 O, B shares edges with 3 Eu, and corners with 3 Eu.", "The formation energy is relative to distorted bcc Eu (antiferromagnetic in r²SCAN), bcc W, α-rhombohedral B and O₂ molecules.", "Its Eu has a moment of about 6 μB, which marks it as trivalent, or nearly so. The real trivalent ion has no moment in its ground state, since its orbital moment, which is left out here, cancels its spin. r²SCAN also puts its one empty majority-spin 4f level at or just above the Fermi level, which closes any real gap or makes it far too narrow.", "The magnetic order is undecided, since the lowest states are too close to rank with confidence.", "The band gap is direct, at K. Both edges of the gap belong to the majority spin. The valence bands are as high at Γ, to within 0.01 eV."]}, "run_times": {"relaxation_and_ground_state": ["The learned potential PET-OMat, first guess at the structure, which DFT may not use (28 atoms): 14 s on 4 vCPUs (AMD EPYC).", "Our DFT code, r²SCAN single point, 2 runs (28 atoms, spin-polarised): 66 s (45 k-points) and 72 s (36 k-points) on 4 vCPUs (AMD EPYC).", "Our DFT code, r²SCAN single point, 21 runs (spin-polarised): from 18 s (28 atoms, 96 k-points, light settings) to 3.7 min (56 atoms, 126 k-points) on 16 vCPUs (AMD EPYC), summing to 26 min.", "Our DFT code, r²SCAN relaxation, 2 runs (28 atoms, spin-polarised): 50 s (36 k-points, 7 steps) and 85 s (96 k-points, 10 steps) on 16 vCPUs (AMD EPYC).", "Our DFT code, r²SCAN single point with band energies, 3 runs (28 atoms, spin-polarised): from 23 s (45 k-points, bands at 10 k-points) to 86 s (252 k-points, bands at 83 k-points) on 16 vCPUs (AMD EPYC), summing to 2.7 min.", "Our DFT code, r²SCAN+SOC single point with band energies (28 atoms, 45 k-points, bands at 10 k-points): 6.0 min on 16 vCPUs (AMD EPYC).", "Together these used 9.9 vCPU-hours."]}}